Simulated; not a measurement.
{"film": "amorphous SiO₂ of ordinary density, built by bond switching", "guest": "Na", "charge": "0", "method": "Plane-wave PAW DFT in our DFT code, at Γ, in fixed periodic cells with one added atom of the guest. Many starts were proposed by a learned potential, and r²SCAN found every structure here, with a cutoff of 330 eV, coarse grids and a held total spin. Energies are single points at those structures, with a free spin and the program's search for lower electronic states, in r²SCAN, r²SCAN+rVV10 and PBEsol at 570 eV, and in HSE06 and DD-PBE0 at 510 eV. (The cutoffs are smooth, and the program's warnings quote their upper ends, 10% higher.) Another method may prefer another site, spin or path than r²SCAN's. DD-PBE0 is PBE0 with 1/ε∞ of exact exchange, here 0.47. A full shell with a wide gap was tested for a magnetic state only in r²SCAN. There is no spin–orbit coupling, and no thermal or zero-point term. A cell's highest filled and lowest empty Kohn–Sham levels are given where they lie at the guest, shifted for its images, which can put them outside the gap.", "cells": "The film is modelled by 5 periodic cells, with no surface, which were chosen from 12 for a low energy and a wide gap. Each was built from chosen groups, with no dangling bond, by Wooten, Winer and Weaire's bond switching on our own rough springs, at a chosen 2.2 g/cm³, so its chemistry is assumed, and a deposited film has more defects. The learned potential PET-MAD-S 1.6 then relaxed each, with or without a brief anneal, and kept whichever of 50 or more local disturbances lowered it, and r²SCAN+rVV10 relaxed it to zero stress. This record uses 2 of them.", "check_against_measurements": "This film and charge haven't been checked. In the method's main check, which it missed, singly charged ions' barriers in SiO₂ and As₂Se₃ were about a quarter too low. Six looser comparisons were from 56% too low to 31% too high, and four disputed or doubtful measurements were missed by factors of 2 to 9.", "known_errors": "Cells' barriers scatter by a median 21% of their mean. A missed chain leaves a barrier too high, and a missed site too low. Searched twice as hard from another seed, 11 barriers under 2.8 eV moved by a mean of 7% (37% at worst). Higher ones are usually too high: 11 moved by a mean of 12% (39% at worst), mostly downwards. The RPA, at r²SCAN's structures, differed from 113 full shells' barriers by a mean of 4%, and VASP's r²SCAN from 14 barriers by 1%. In cells four times as large, 9 barriers at charge +1 moved by a mean of 1.4%, and 3 other saddles weren't found again. Real films have rarer and deeper traps, and other defects, than a few small cells do.", "film_alone": {"atoms_in_a_cell": {"Si": 36, "O": 72}, "density_g_per_cm3": 2.27, "r²SCAN_permittivity_at_Γ_as_a_median_of_three_cells": {"static": 3.81, "optical": 2.13}, "gap_at_Γ_eV": {"r²SCAN": 6.45, "r²SCAN+rVV10": 6.32, "PBEsol": 5.72, "HSE06": 7.55, "DD-PBE0": 10.63}}, "definitions": "A cell's barrier is the highest top on the lowest chain of hops found that takes the guest from its lowest site to a site at least 10 Å away, and counts from the lowest site. The search, in r²SCAN, pulled the guest from the low sites in many directions, ran elastic bands between some of them, converged the saddles that mattered, and relaxed to both sides of each. The other methods were run only at the first site and r²SCAN's one or two highest tops, so they can miss their own highest. It's that atom's own barrier, with no field and no other defect. The charge is the whole cell's, and the barrier has no correction for its images. The film's strain energy is that of its atoms as they stand, with the guest taken away, over the untouched film. Its lasting change compares the last site with the first, each emptied and relaxed. Two of the film's atoms count as bonded up to 0.33 Å over their covalent radii's sum, unless both are Si, Ge, B or P and they share two or more N, O or C neighbours. A bond is listed as broken or made only if their distance also changes by over 0.5 Å, and a metal's contacts with metals, Si or Ge aren't listed.", "this_charge's_mean_energy_over_the_stablest_at_mid-gap_eV": {"r²SCAN": 2.58, "HSE06": 3.04}, "mean_barrier_eV": {"r²SCAN+rVV10": 0.3, "PBEsol": 0.26, "HSE06": 0.32, "DD-PBE0": 0.38}, "methods_spread_percent_of_r²SCAN's": 39, "methods_agree_on_the_cells'_order": true, "rates": {"about": "log₁₀ of the rate a second of such a move, from each method's mean barrier, with an assumed prefactor of 10¹³ a second, no field, and the film and the charge unchanged. An error of 0.2 eV is 1.5 powers of ten at 400 °C.", "100 °C": {"r²SCAN": 8.8, "r²SCAN+rVV10": 8.9, "PBEsol": 9.5, "HSE06": 8.7, "DD-PBE0": 7.9, "r²SCAN's_slowest_and_fastest_cells": [8.3, 9.4]}, "400 °C": {"r²SCAN": 10.7, "r²SCAN+rVV10": 10.8, "PBEsol": 11.1, "HSE06": 10.6, "DD-PBE0": 10.2, "r²SCAN's_slowest_and_fastest_cells": [10.4, 11.0]}}, "by_cell": {"cell 1": {"search": "206 pulls and 9 bands met 35 sites and 10 converged saddles, in 4,026 force calls, of which the last 3,644 gained little or nothing.", "barrier_eV": {"r²SCAN": 0.27, "r²SCAN+rVV10": 0.27, "PBEsol": 0.18, "HSE06": 0.27, "DD-PBE0": 0.38}, "r²SCAN": {"lowest_site": {"film's_bonds_changed": "none", "neighbours_Å": "O 2.50, O 2.56, O 2.83", "guest's_Bader_charge_e": 0.57, "cell's_moment_μB": 1.0, "guest's_Hirshfeld_moment_μB": 0.33, "film's_strain_energy_eV": 0.09, "atoms_within_3.6_Å_of_the_guest_xyz": "O -1.10 -0.54 -2.17; O -1.35 2.18 0.04; O -0.05 1.88 -2.11; Si -0.88 0.83 -3.05; Si -0.77 3.04 -1.23; O -1.61 -0.33 3.16; O 2.08 -2.45 -1.60"}, "highest_top": {"distance_from_the_lowest_site_Å": 4.0, "film's_bonds_changed_since_then": "none", "neighbours_Å": "O 2.46, O 2.64", "guest's_Bader_charge_e": 0.72, "cell's_moment_μB": 1.0, "guest's_Hirshfeld_moment_μB": 0.24, "film's_strain_energy_eV": 0.11, "atoms_within_3.6_Å_of_the_guest_xyz": "O -0.17 2.03 1.37; O 0.31 -2.62 -0.05; O 0.92 2.57 -1.07; O 0.45 -1.81 -2.43; O -0.81 -2.11 2.17; Si 0.15 3.21 0.24; Si 0.48 -2.88 1.54; Si -0.25 -2.97 -1.53; O 1.88 -2.22 2.03"}, "hops": [{"top_eV": 0.1, "top_is": "the highest point of a pull or a band, as no saddle converged", "neighbours_at_the_top_Å": "O 2.49, O 2.91", "next_site_eV": 0.01, "neighbours_there_Å": "O 2.52, O 2.79", "guest_moves_Å": 0.8, "film's_largest_move_Å": 0.0}, {"top_eV": 0.27, "neighbours_at_the_top_Å": "O 2.46, O 2.64", "next_site_eV": 0.2, "neighbours_there_Å": "O 2.60, O 2.69, O 2.83", "guest_moves_Å": 9.3, "film's_largest_move_Å": 0.1, "lesser_sites_passed": 5}], "film's_bonds_changed_at_the_end": "none", "lasting_change_in_the_film_eV": 0.0}}, "cell 2": {"search": "224 pulls and 7 bands met 34 sites and 19 converged saddles, in 5,386 force calls, of which the last 3,711 gained little or nothing.", "barrier_eV": {"r²SCAN+rVV10": 0.34, "PBEsol": 0.33, "HSE06": 0.37, "DD-PBE0": 0.37}, "r²SCAN": {"lowest_site": {"film's_bonds_changed": "none", "neighbours_Å": "O 2.47, O 2.57, O 2.64, O 2.67, O 2.75", "guest's_Bader_charge_e": 0.84, "cell's_moment_μB": 1.0, "guest's_Hirshfeld_moment_μB": 0.12, "film's_strain_energy_eV": 0.21, "atoms_within_3.6_Å_of_the_guest_xyz": "O 0.75 1.27 -1.99; O 1.88 -1.74 -0.25; O -0.93 2.33 0.81; O -2.37 0.27 -1.20; O 0.57 -1.13 -2.44; O -2.86 -1.29 0.83; Si 0.36 0.26 -3.22; Si 1.87 -1.91 -1.89; Si -3.39 0.05 0.06; O -1.52 1.03 2.97; Si -2.13 2.06 1.89"}, "highest_top": {"distance_from_the_lowest_site_Å": 6.7, "film's_bonds_changed_since_then": "none", "neighbours_Å": "O 2.28, O 2.30, O 2.32, O 2.42", "guest's_Bader_charge_e": 0.86, "cell's_moment_μB": 1.0, "guest's_Hirshfeld_moment_μB": 0.08, "film's_strain_energy_eV": 0.3, "atoms_within_3.6_Å_of_the_guest_xyz": "O -1.19 -1.76 -0.83; O 0.51 2.21 -0.39; O 0.68 -2.05 0.83; O -0.62 0.84 -2.18; O 0.70 1.71 2.26; Si -0.32 -2.92 -0.10; Si -0.41 2.39 -1.74; Si 0.38 2.81 1.15; Si 1.47 -1.79 2.21; O 0.69 -0.66 3.06; O 2.90 -1.25 1.68"}, "hops": [{"top_eV": 0.16, "neighbours_at_the_top_Å": "O 2.56, O 2.59", "next_site_eV": 0.06, "neighbours_there_Å": "O 2.56, O 2.64", "guest_moves_Å": 5.5, "film's_largest_move_Å": 0.1, "lesser_sites_passed": 4}, {"neighbours_at_the_top_Å": "O 2.28, O 2.30, O 2.32, O 2.42", "next_site_eV": 0.08, "neighbours_there_Å": "O 2.41, O 2.46, O 2.54", "guest_moves_Å": 5.1, "film's_largest_move_Å": 0.1}, {"top_eV": 0.26, "neighbours_at_the_top_Å": "O 2.34, O 2.41", "next_site_eV": 0.02, "neighbours_there_Å": "O 2.31, O 2.43, O 2.57, O 2.64", "guest_moves_Å": 4.3, "film's_largest_move_Å": 0.5, "lesser_sites_passed": 1}], "film's_bonds_changed_at_the_end": "none", "lasting_change_in_the_film_eV": 0.0}}}, "doubts": ["Some of these results are doubtful; see the notes after them."], "notes_on_the_results": {"doubts": ["At the highest top in cell 1, in PBEsol, an electron lies in the film, away from the guest.", "At the highest top in cell 1, in r²SCAN and r²SCAN+rVV10, much of the spin lies in the film, away from the guest.", "At the lowest site in cell 2, in r²SCAN, r²SCAN+rVV10, PBEsol and HSE06, an electron lies in the film, away from the guest.", "At the lowest site in cell 2, in DD-PBE0, much of the spin lies in the film, away from the guest.", "At the lowest site in cell 2, the program questions the state or energy in HSE06 (gap_may_close).", "At the highest top in cell 2, in r²SCAN, r²SCAN+rVV10, PBEsol, HSE06 and DD-PBE0, an electron lies in the film, away from the guest.", "At the highest top in cell 2, the program questions the state or energy in HSE06 and DD-PBE0 (gap_may_close)."]}, "run_times": ["further relaxations at one charge, in r²SCAN at the searches' cutoff, in our DFT code, 2 runs (109 atoms): 56 to 64 s each on one H200.", "a stretch of the search for hops, in r²SCAN at the searches' cutoff, in our DFT code, 2 runs (109 atoms): 603 to 818 s each on one H200.", "single points in r²SCAN, with the search for lower states, in our DFT code, 4 runs (108 to 109 atoms): 120 to 558 s each on 8 vCPUs (AMD EPYC, Intel Xeon).", "single points in r²SCAN, then r²SCAN+rVV10, then PBEsol, with the search for lower states, in our DFT code, 6 runs (109 atoms): 203 to 344 s each on 8 vCPUs (AMD EPYC, Intel Xeon).", "single points in HSE06, then DD-PBE0, with the search for lower states, in our DFT code, 6 runs (109 atoms): 20 to 28 s each on one H200.", "relaxations of the film with the guest taken out, in r²SCAN at the searches' cutoff, in our DFT code, 2 runs (108 atoms): 61 to 126 s each on 4 vCPUs (Intel Xeon)."]}